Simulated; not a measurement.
{"formula": "MgMnBr4", "space_group": "P2/m", "property": "Bader charges", "method": {"name": "r²SCAN+U+rVV10 (U = 1.7 eV on Mn), with Bader's analysis of the density", "program": "our DFT code", "known_error": "In our tests on over 100 crystals, our DFT code's and VASP's mean charges of an element differed by 0.01 e in the median, and by about 0.3 e at most, in perchlorates, where our DFT code's match a calculation with all the electrons."}, "notes": ["Sites are numbered by element in the order of the structure's list, and are given only where an element's atoms differ by 0.05 e or more.", "A Bader charge is not an oxidation state: in a salt it's usually smaller, and in an alloy it also counts how the atoms share the space.", "Our own script averages the atoms' charges, and gives any maximum of the density on a bond between two like atoms of a non-metal or metalloid to those atoms.", "The remaining notes are on the crystal's structure and ground state.", "In our tests on five chlorides and bromides, the gap in r²SCAN with a U was up to 1.5 eV too narrow.", "r²SCAN+U+rVV10 can choose the wrong magnetic order, or give one to a crystal that really has none."], "structure": {"cell": {"a": 6.66, "b": 3.844, "c": 6.255, "beta": 90}, "sites": [["Mg", "1a", 0, 0, 0], ["Mn", "1e", 0.5, 0.5, 0], ["Br", "2m", 0.3311, 0, 0.242], ["Br", "2n", 0.1643, 0.5, 0.7596]], "relaxed_in": "r²SCAN+U+rVV10 (U = 1.7 eV on Mn)", "starting_structure": "a calculated one from the Alexandria database"}, "values": {"mean_charges_e": {"Mg": 1.71, "Mn": 1.35, "Br": -0.77}, "charges_of_unlike_sites_e": {"Br1": -0.74, "Br2": -0.8}, "mean_basin_volumes_Å3": {"Mg": 5.9, "Mn": 12.1, "Br": 35.5}}, "ground_state": {"method": "r²SCAN+U+rVV10", "program": "our DFT code", "energy_above_hull_meV_per_atom": 0, "magnetic_order": "antiferromagnetic"}, "run_times": {"this_property": ["Our DFT code, r²SCAN+U+rVV10 single point with Bader charges (12 atoms, 112 k-points, spin-polarised): 38 s on 16 vCPUs (Intel Xeon)."]}}